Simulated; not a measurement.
{"formula": "NaPdAlF6", "space_group": "P-31c", "property": "electric field gradients and quadrupole couplings", "method": {"name": "r²SCAN", "program": "dft", "known_error": "In our tests on 74 crystals, none a known magnet or with a U, 83 quadrupole couplings lay typically 10% from the measured ones, but small ones can be far off, and in four salts with nearly degenerate d orbitals Fe's Mössbauer splittings were mostly 1.6 to 3 times too large."}, "notes": ["The gradients are for atoms at rest. Vzz is the tensor's principal value of largest size. A coupling is the size of eQVzz/h, for the isotope's tabulated quadrupole moment Q (Stone, IAEA, INDC(NDS)-0833, 2021).", "The gradients are those of the magnetic state, whose order, uneven filling of the orbitals or slight distortion can give a site a gradient or an asymmetry that the structure's symmetry forbids. Where it makes a site's atoms differ, the largest is given. An NQR line leaves out the hyperfine field of that order, which would split it.", "The remaining notes are on the crystal's structure and ground state.", "r²SCAN can choose the wrong magnetic order, or give one to a crystal that really has none."], "caution": "The crystal's structure or ground state is in some doubt; see the notes after the results.", "structure": {"cell": {"a": 5.323, "c": 9.26}, "sites": [["Na", "2b", 0, 0, 0], ["Pd", "2c", "1/3", "2/3", 0.25], ["Al", "2d", "2/3", "1/3", 0.25], ["F", "12i", 0.0514, 0.385, 0.6394]], "relaxed_in": "r²SCAN", "starting_structure": "a calculated one from the Alexandria database"}, "values": {"sites": {"Na": {"Vzz_1e21_V_per_m2": 0.164, "asymmetry": 0.0, "isotope": "23Na", "quadrupole_coupling_size_MHz": 0.413, "highest_NQR_line_MHz": 0.206}, "Pd": {"Vzz_1e21_V_per_m2": null}, "Al": {"Vzz_1e21_V_per_m2": 0.3, "asymmetry": 0.0, "Vzz_axis": "along c", "isotope": "27Al", "quadrupole_coupling_size_MHz": 1.07, "highest_NQR_line_MHz": 0.322}, "F": {"Vzz_1e21_V_per_m2": -7.78, "asymmetry": 0.58}}}, "ground_state": {"method": "r²SCAN", "program": "dft", "energy_above_hull_meV_per_atom": 28, "magnetic_order": "ferromagnetic", "kind_of_order_is_decided_in_this_method": false}, "notes_on_the_results": {"notes": ["In 10²¹ V/m², Vzz comes out as −0.49 (asymmetry 0.00) at Pd. That isn't given as a value, since it's what is left of large parts that cancel, on which our codes have disagreed.", "By Löwdin's projections, Al's p orbital along the axis of Vzz holds 0.36 electrons, and the two across it 0.38 each on average. These counts move charge from anions to cations, so they compare only between sites with like neighbours, and to about 0.03 electron. In our tests an imbalance of under 0.2 electron followed the gradient poorly.", "The remaining notes are on the crystal's structure and ground state.", "The magnetic order is undecided, since the lowest states are too close to rank with confidence.", "Without a U, the gap in r²SCAN of a compound with moments on an open d shell can be several times too narrow."]}, "run_times": {"this_property": ["r²SCAN single point with electric field gradients (18 atoms, 196 k-points, spin-polarised): 10 s on 16 vCPUs (Intel Xeon).", "r²SCAN single point (18 atoms, 196 k-points, spin-polarised): 21 s on 16 vCPUs (Intel Xeon).", "Together these used 8.3 vCPU-minutes."]}}